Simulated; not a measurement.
{"material": "amorphous SiO₂/largely crystalline HfO₂ with an oxide layer of 75% Tb and 25% P", "family": "dipole layers between amorphous silica and largely crystalline hafnia", "design": {"dopant": "Tb", "codopant": "P", "share": 25}, "added_cations_1e14_per_cm2": {"P": 1.81, "Tb": 5.44}, "method": "Learned potentials made this structure. NEP89 quenched the two films, and PET-MAD relaxed them, and then, with every mass set to 25 u, melted the middle of the stack at 5000 K, held it at 3200 K for 4.5 ps, cooled it to 1400 K in 9 ps and then to 100 K, and relaxed it. r²SCAN in our DFT code at 500 eV (PAW, Γ point, dipole correction) then relaxed it for up to 12 steps, towards 0.12 eV/Å. Atoms tagged 0 stayed where the potentials put them, and those tagged 2 moved as one body. The undoped stacks' and crystalline oxides' values were calculated beforehand in our DFT code, with the same PAW files. A threshold shift is the vacuum step of a blank, which is the same stack with a layer of HfO₂, less this stack's. The learned potential is poor for open 4f shells, so it melted Y in place of Tb, and only the DFT relaxation tells the two apart. There Tb is trivalent, with its 4f electrons held in the core, so their levels are left out of the gap. In trials with P alone, no chain of bonds joined the silica to the hafnia in 3 of 16 cells. The shift of such a cell is that of two separate faces with the oxide between them, and not of a bonded gate stack.", "check_against_measurements": "This method missed its check: for six elements, differences between mean shifts were 0.32 V off, where 0.25 was allowed and predicting no change gives 0.44. That supports a large change's direction, and not its size. The other quantities are unchecked. No measured shift was compared for P. No measured shift was compared for Tb.", "limits": "There is no silicon channel, gate metal or fixed charge, and the layer was put at the interface by hand. The potentials have no explicit long-range electrostatics. PET-MAD's energies favour large dipoles more than r²SCAN's do, so it probably exaggerates differences between layers. The slab's free faces can set its gap. The melt's height is fixed by an assumed volume for each oxide, which the added thickness mostly repeats.", "note": "This is one small glass. Its step scatters from glass to glass by 0.6 to 1.2 V, depending on the layer, so only the mean of many is a prediction. A state's shares are as our DFT code divides it among the atoms, and another division would give other shares.", "caution": "Some of these results are doubtful; see the notes after them.", "zero_of_the_shifts": "The blank only adds HfO₂ to HfO₂, which should shift nothing, yet its vacuum step lies 0.26 ± 0.05 V from that of the stack with no layer, for an unknown cause. So the zero of these shifts is unsure by about that much, and those from the blank were mostly more negative than the measured ones.", "threshold_shift_of_all_cells_V": {"mean": -0.314, "standard_error": 0.079, "cells": 126, "mean_from_the_stack_with_no_layer": -0.048}, "r2SCAN": {"vacuum_step_hafnia_less_silica_eV": 0.011, "slab_gap_eV": 3.861, "highest_filled_state_shares": {"O": 0.95, "Si": 0.0, "Hf": 0.05, "Tb": 0.0, "P": 0.0}, "lowest_empty_state_shares": {"O": 0.53, "Si": 0.1, "Hf": 0.03, "Tb": 0.33, "P": 0.01}, "threshold_shift_V": -1.802, "largest_force_left_eV_per_angstrom": 0.091, "dopants": {"P": {"effective_coordination_number": 3.94, "oxygen_bond_angstrom": 1.534, "share_of_its_oxygens_on_Si": 0.5, "share_of_its_oxygens_on_Hf": 0.25}, "Tb": {"effective_coordination_number": 5.14, "oxygen_bond_angstrom": 2.247, "share_of_its_oxygens_on_Si": 0.39, "share_of_its_oxygens_on_Hf": 0.61}}, "Si_O_Si_bridges": 42, "oxygens_on_one_Si": 12, "O_O_bonds": 0}, "structure_from_the_learned_potentials": {"cell_angstrom": [10.5, 10.5, 29.0], "elements": "O O Si O Si O Si O O O O Si O Si O O Si O O O O O O Si O O O O Si O O O Si Si Si O O Si O O Si O Si O O Si Si O O Si O Si Si O Si Si O O O O O O O O O O O Si O O Si Si Hf O O Hf O Hf Hf O O O O O O Hf O Hf O O O O O Hf Hf O Hf Hf O O Hf Hf O O Hf Hf Hf O O Hf O Hf O O O O O O Hf Hf O O O Hf O Hf O O O O O O O O O O O O Hf O O O Hf Hf O O O Tb O Tb P O O Tb O Tb Tb O O O O Tb P O O O", "tags": "1110001100010010101011111100111101111010010011000101000010111001101101012222221122122222112122221221112112112121112222121212112111211111211211211111111111111111111111", "positions_angstrom": [[6.589, 2.484, 10.306], [0.281, 6.508, 14.398], [0.589, 6.408, 10.777], [10.055, 2.446, 8.871], [4.059, 4.326, 5.921], [10.076, 6.903, 7.712], [1.749, 6.37, 13.648], [5.363, 8.744, 12.404], [9.13, 8.247, 5.834], [6.52, 6.773, 7.676], [8.006, 0.011, 5.766], [5.027, 9.131, 10.828], [5.602, 4.932, 5.855], [1.937, 6.441, 5.613], [1.208, 7.424, 9.673], [5.473, 0.71, 6.503], [5.833, 5.318, 11.781], [7.048, 4.171, 7.908], [8.725, 5.927, 15.969], [9.766, 10.467, 7.619], [9.278, 0.683, 10.293], [5.478, 8.056, 9.726], [3.461, 9.459, 10.693], [2.841, 0.292, 11.427], [4.838, 2.878, 8.704], [7.822, 8.474, 12.473], [3.003, 5.303, 5.075], [2.064, 6.485, 7.238], [10.396, 1.266, 11.404], [5.795, 4.161, 13.099], [2.05, 3.279, 9.184], [2.579, 5.047, 14.06], [3.913, 1.186, 6.347], [8.182, 7.277, 11.372], [6.156, 3.641, 9.214], [3.844, 1.527, 10.875], [9.735, 6.962, 11.463], [9.46, 9.825, 6.129], [5.723, 4.83, 10.237], [7.665, 1.368, 7.96], [1.809, 9.397, 5.87], [7.972, 7.737, 9.817], [6.841, 5.403, 6.852], [6.835, 9.361, 7.879], [5.924, 10.483, 10.607], [0.534, 3.431, 9.734], [6.793, 7.977, 8.734], [0.389, 10.054, 5.345], [3.007, 0.001, 5.638], [5.486, 1.484, 11.002], [3.948, 2.685, 5.628], [3.305, 2.986, 8.246], [1.074, 7.456, 8.073], [0.328, 6.162, 5.308], [9.141, 1.09, 8.635], [9.542, 6.713, 6.186], [1.077, 2.046, 15.08], [3.537, 4.511, 7.401], [1.262, 0.424, 11.083], [4.663, 6.219, 12.29], [0.274, 5.02, 9.958], [3.166, 1.264, 7.793], [1.465, 8.93, 7.433], [0.338, 2.821, 11.202], [6.702, 10.166, 14.005], [2.218, 7.992, 5.108], [9.982, 1.398, 12.99], [10.048, 5.313, 15.323], [8.254, 5.712, 6.072], [3.028, 0.12, 12.987], [6.946, 0.243, 7.009], [10.08, 2.338, 14.388], [9.866, 8.673, 23.488], [2.862, 2.175, 21.919], [8.111, 4.579, 23.915], [8.115, 0.765, 22.4], [9.86, 2.178, 21.916], [4.613, 0.765, 22.403], [4.788, 4.903, 18.323], [8.125, 1.042, 20.257], [2.863, 7.423, 21.903], [1.114, 9.817, 23.92], [8.078, 6.224, 20.313], [8.117, 9.822, 23.92], [9.864, 4.896, 22.1], [6.365, 8.674, 23.492], [6.363, 10.15, 22.11], [1.116, 6.011, 22.383], [4.732, 0.091, 16.139], [6.271, 1.06, 17.973], [4.611, 9.821, 23.925], [1.141, 8.779, 20.111], [9.869, 7.424, 21.9], [2.865, 3.429, 23.501], [6.364, 3.432, 23.496], [8.112, 2.136, 23.872], [2.907, 2.426, 19.761], [9.862, 3.43, 23.498], [9.866, 10.15, 22.104], [6.483, 3.754, 18.194], [4.646, 10.201, 18.401], [8.147, 4.886, 18.744], [4.616, 2.134, 23.876], [9.784, 6.259, 18.397], [6.278, 7.676, 19.721], [1.114, 0.764, 22.398], [9.81, 2.254, 19.789], [7.995, 9.771, 16.272], [1.114, 7.375, 23.858], [9.86, 7.69, 19.776], [1.114, 4.573, 23.916], [0.992, 4.94, 18.625], [4.571, 8.82, 20.026], [2.862, 8.962, 18.107], [6.364, 4.897, 22.095], [8.117, 7.381, 23.854], [6.359, 2.176, 21.916], [2.866, 4.894, 22.102], [2.876, 7.607, 19.772], [8.115, 6.014, 22.381], [8.113, 8.504, 19.252], [4.616, 4.578, 23.916], [5.711, 1.749, 12.612], [2.864, 8.672, 23.49], [1.133, 3.463, 20.006], [6.623, 0.691, 15.958], [1.11, 2.13, 23.873], [4.584, 6.235, 20.008], [6.546, 6.254, 18.189], [6.373, 2.467, 14.893], [6.366, 7.427, 21.902], [10.455, 8.742, 17.799], [1.123, 6.222, 20.26], [5.908, 8.695, 17.902], [8.919, 1.697, 15.316], [2.797, 3.825, 18.077], [4.618, 7.38, 23.854], [2.501, 6.428, 18.13], [6.442, 2.233, 19.721], [2.864, 10.148, 22.107], [7.318, 5.991, 11.84], [4.695, 0.968, 20.162], [4.615, 6.013, 22.381], [1.286, 10.235, 18.725], [4.414, 5.073, 16.285], [4.638, 3.487, 19.836], [9.924, 3.976, 14.362], [2.89, 0.51, 14.977], [4.002, 2.656, 14.268], [9.96, 0.111, 16.304], [5.438, 2.764, 13.744], [2.875, 1.025, 18.254], [0.816, 5.093, 16.404], [2.595, 3.816, 15.805], [8.094, 3.501, 20.156], [1.595, 7.73, 16.545], [7.829, 7.79, 17.016], [1.604, 6.379, 12.035], [10.271, 1.003, 18.196], [9.783, 3.721, 18.293], [1.417, 9.792, 15.893], [4.572, 6.293, 14.445], [6.575, 8.804, 13.397], [6.358, 7.716, 14.454], [2.668, 7.496, 14.444], [1.166, 0.985, 20.316]]}, "structure_after_r2SCAN": {"cell_angstrom": [10.5, 10.5, 29.0], "elements": "O O Si O Si O Si O O O O Si O Si O O Si O O O O O O Si O O O O Si O O O Si Si Si O O Si O O Si O Si O O Si Si O O Si O Si Si O Si Si O O O O O O O O O O O Si O O Si Si Hf O O Hf O Hf Hf O O O O O O Hf O Hf O O O O O Hf Hf O Hf Hf O O Hf Hf O O Hf Hf Hf O O Hf O Hf O O O O O O Hf Hf O O O Hf O Hf O O O O O O O O O O O O Hf O O O Hf Hf O O O Tb O Tb P O O Tb O Tb Tb O O O O Tb P O O O", "tags": "1110001100010010101011111100111101111010010011000101000010111001101101012222221122122222112122221221112112112121112222121212112111211111211211211111111111111111111111", "positions_angstrom": [[6.66, 2.401, 10.188], [0.511, 6.173, 14.187], [0.666, 6.322, 10.704], [10.055, 2.446, 8.871], [4.059, 4.326, 5.921], [10.076, 6.903, 7.712], [1.993, 6.104, 13.443], [5.402, 8.697, 12.362], [9.13, 8.247, 5.834], [6.52, 6.773, 7.676], [8.006, 0.011, 5.766], [5.066, 9.064, 10.792], [5.602, 4.932, 5.855], [1.937, 6.441, 5.613], [1.245, 7.408, 9.655], [5.473, 0.71, 6.503], [5.951, 5.179, 11.726], [7.048, 4.171, 7.908], [8.913, 5.49, 15.664], [9.766, 10.467, 7.619], [9.305, 0.607, 10.235], [5.514, 7.953, 9.734], [3.52, 9.409, 10.59], [2.9, 0.239, 11.326], [4.862, 2.83, 8.621], [7.872, 8.321, 12.283], [3.003, 5.303, 5.075], [2.064, 6.485, 7.238], [10.477, 1.144, 11.295], [5.906, 4.009, 13.013], [2.083, 3.231, 9.206], [2.839, 4.796, 13.821], [3.913, 1.186, 6.347], [8.274, 7.123, 11.237], [6.168, 3.578, 9.165], [3.963, 1.462, 10.854], [9.836, 6.881, 11.414], [9.46, 9.825, 6.129], [5.69, 4.72, 10.201], [7.665, 1.368, 7.96], [1.809, 9.397, 5.87], [8.042, 7.658, 9.715], [6.841, 5.403, 6.852], [6.835, 9.361, 7.879], [6.002, 10.375, 10.496], [0.56, 3.378, 9.744], [6.793, 7.977, 8.734], [0.389, 10.054, 5.345], [3.007, 0.001, 5.638], [5.605, 1.378, 10.915], [3.948, 2.685, 5.628], [3.318, 2.974, 8.238], [1.074, 7.456, 8.073], [0.328, 6.162, 5.308], [9.141, 1.09, 8.635], [9.542, 6.713, 6.186], [1.2, 1.64, 14.933], [3.537, 4.511, 7.401], [1.364, 0.417, 10.837], [4.863, 6.154, 12.266], [0.288, 4.963, 9.884], [3.166, 1.264, 7.793], [1.465, 8.93, 7.433], [0.34, 2.738, 11.198], [6.942, 10.054, 13.774], [2.218, 7.992, 5.108], [10.103, 1.063, 12.873], [10.259, 4.934, 15.042], [8.254, 5.712, 6.072], [2.96, -0.009, 12.879], [6.946, 0.243, 7.009], [10.231, 2.006, 14.249], [10.167, 8.032, 23.113], [3.163, 1.535, 21.544], [8.412, 3.939, 23.54], [8.416, 0.125, 22.025], [10.161, 1.537, 21.541], [4.914, 0.125, 22.028], [5.108, 4.321, 17.996], [8.433, 0.454, 19.897], [3.164, 6.782, 21.528], [1.415, 9.177, 23.545], [8.381, 5.614, 19.938], [8.418, 9.181, 23.546], [10.165, 4.255, 21.725], [6.666, 8.034, 23.117], [6.664, 9.509, 21.736], [1.417, 5.37, 22.008], [5.091, -0.334, 15.857], [6.59, 0.492, 17.728], [4.912, 9.18, 23.55], [1.401, 8.181, 19.641], [10.17, 6.783, 21.525], [3.166, 2.788, 23.126], [6.664, 2.791, 23.121], [8.413, 1.495, 23.497], [3.194, 1.826, 19.397], [10.163, 2.789, 23.123], [10.166, 9.509, 21.729], [6.78, 3.166, 17.814], [4.951, 9.63, 18.062], [8.439, 4.324, 18.345], [4.916, 1.493, 23.501], [10.091, 5.722, 18.049], [6.55, 7.076, 19.385], [1.415, 0.124, 22.023], [10.093, 1.676, 19.427], [8.218, 9.39, 15.938], [1.415, 6.734, 23.484], [10.122, 7.112, 19.454], [1.415, 3.933, 23.541], [1.273, 4.363, 18.321], [4.861, 8.223, 19.692], [3.18, 8.382, 17.762], [6.665, 4.256, 21.72], [8.418, 6.74, 23.479], [6.66, 1.536, 21.541], [3.167, 4.253, 21.727], [3.161, 7.036, 19.419], [8.416, 5.374, 22.006], [8.371, 7.952, 18.998], [4.916, 3.937, 23.542], [5.98, 1.606, 12.482], [3.165, 8.031, 23.116], [1.42, 2.863, 19.669], [6.968, 0.424, 15.731], [1.411, 1.49, 23.498], [4.864, 5.634, 19.638], [6.842, 5.693, 17.839], [6.574, 2.296, 14.778], [6.667, 6.786, 21.527], [10.55, 8.217, 17.376], [1.42, 5.625, 19.92], [6.195, 8.124, 17.566], [9.049, 1.407, 15.187], [3.078, 3.282, 17.752], [4.919, 6.74, 23.479], [2.734, 5.875, 17.778], [6.744, 1.672, 19.401], [3.165, 9.508, 21.732], [7.468, 5.789, 11.669], [4.95, 0.37, 19.804], [4.916, 5.372, 22.006], [1.569, 9.685, 18.269], [4.675, 4.609, 16.003], [4.934, 2.89, 19.482], [10.129, 3.622, 14.066], [3.166, 0.138, 14.94], [4.203, 2.334, 14.074], [10.207, -0.334, 15.902], [5.643, 2.571, 13.635], [3.173, 0.486, 17.818], [1.019, 4.661, 16.092], [2.81, 3.441, 15.503], [8.393, 2.925, 19.76], [1.727, 7.182, 16.306], [8.177, 7.402, 16.757], [1.775, 6.176, 11.85], [10.532, 0.46, 17.825], [10.09, 3.165, 17.928], [1.733, 9.392, 15.875], [4.8, 6.114, 14.417], [6.693, 8.679, 13.254], [6.534, 7.59, 14.306], [2.854, 7.248, 14.258], [1.494, 0.366, 19.91]]}, "notes_on_the_results": {"known_limit": "Where our DFT code holds a lanthanide's 4f shell in the core, it uses pslibrary's PAW files with an added f projector. That projector was set by agreement with VASP, so a repeat in VASP isn't wholly independent. "}, "run_times": ["melt and quench of 2 cells with the learned potential PET-MAD, 64 runs (166 atoms): 2,420 to 5,360 s each on 4 vCPUs (AMD EPYC, Intel Xeon).", "r²SCAN relaxation in our DFT code, 128 runs (166 atoms): 146 to 1,028 s each on 16 vCPUs (AMD EPYC, Intel Xeon).", "HSE06 single point in our DFT code, 4 runs (166 atoms): 544 to 955 s each on 16 vCPUs (AMD EPYC, Intel Xeon)."]}